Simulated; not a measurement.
{"formula": "C9H10Br2O", "space_group": "P-1", "property": "Bader charges", "method": {"name": "r²SCAN+rVV10, with Bader's analysis of the density", "program": "our DFT code", "known_error": "In our tests on over 100 crystals, our DFT code's and VASP's mean charges of an element differed by 0.01 e in the median, and by about 0.3 e at most, in perchlorates, where our DFT code's match a calculation with all the electrons."}, "notes": ["Sites are numbered by element in the order of the structure's list, and are given only where an element's atoms differ by 0.05 e or more.", "A Bader charge is not an oxidation state: in a salt it's usually smaller, and in an alloy it also counts how the atoms share the space.", "Our own script averages the atoms' charges, and gives any maximum of the density on a bond between two like atoms of a non-metal or metalloid to those atoms.", "The remaining notes are on the crystal's structure and ground state.", "In a crystal of molecules, the gap in r²SCAN+rVV10 was typically 35 to 45% narrower than by G₀W₀ in our tests."], "structure": {"cell": {"a": 7.303, "b": 8.693, "c": 8.778, "alpha": 67.32, "beta": 76.47, "gamma": 67.85}, "sites": [["C", "2i", 0.0115, 0.3456, 0.3529], ["C", "2i", 0.0958, 0.2121, 0.1284], ["C", "2i", 0.1096, 0.1957, 0.2898], ["C", "2i", 0.1896, 0.0733, 0.0669], ["C", "2i", 0.2251, 0.0346, 0.394], ["C", "2i", 0.2536, 0.0122, 0.566], ["C", "2i", 0.3004, 0.9127, 0.171], ["C", "2i", 0.3168, 0.8949, 0.3331], ["C", "2i", 0.3957, 0.7832, 0.9585], ["H", "2i", 0.0113, 0.6913, 0.513], ["H", "2i", 0.0086, 0.3364, 0.0482], ["H", "2i", 0.1125, 0.0321, 0.6451], ["H", "2i", 0.176, 0.092, 0.9403], ["H", "2i", 0.2447, 0.8118, 0.9331], ["H", "2i", 0.3203, 0.1065, 0.5644], ["H", "2i", 0.3508, 0.8798, 0.6239], ["H", "2i", 0.4052, 0.769, 0.4108], ["H", "2i", 0.4579, 0.8853, 0.872], ["H", "2i", 0.4891, 0.6564, 0.9462], ["O", "2i", 0.3982, 0.7679, 0.1258], ["Br", "2i", 0.1835, 0.4985, 0.2892], ["Br", "2i", 0.2488, 0.5066, 0.7224]], "relaxed_in": "r²SCAN+rVV10", "starting_structure": "a measured one from the Crystallography Open Database"}, "values": {"mean_charges_e": {"C": 0.09, "H": 0.06, "O": -1.16, "Br": -0.11}, "charges_of_unlike_sites_e": {"C1": -0.05, "C2": -0.03, "C3": 0.01, "C4": -0.03, "C5": -0.01, "C6": -0.03, "C7": 0.51, "C8": -0.03, "C9": 0.44, "H1": 0.13, "H2": 0.07, "H3": 0.04, "H4": 0.07, "H5": 0.04, "H6": 0.03, "H7": 0.03, "H8": 0.07, "H9": 0.05, "H10": 0.06, "Br1": -0.14, "Br2": -0.07}, "mean_basin_volumes_Å3": {"C": 9.6, "H": 6.4, "O": 12.8, "Br": 36.0}}, "ground_state": {"method": "r²SCAN+rVV10", "program": "our DFT code", "energy_above_hull_meV_per_atom": 173, "magnetic_order": "none"}, "run_times": {"this_property": ["Our DFT code, r²SCAN+rVV10 single point with Bader charges (44 atoms, 80 k-points): 48 s on 16 vCPUs (AMD EPYC)."]}}